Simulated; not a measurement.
{"formula": "MgScInTe3", "space_group": "Cmcm", "property": "refractive index and optical absorption", "method": {"name": "r²SCAN+rVV10 by independent particles, moved to HSE06's gap, without excitons, local fields, phonons or spin–orbit coupling", "program": "dft", "known_error": "In our tests on 54 crystals with direct gaps over 1.2 eV, it missed the refractive index measured below the gap by 3% on average, while Abbe numbers were about a quarter too high, and absorption near the edge was often only half the measured."}, "notes": ["If p, d or f levels of Te form a band edge, spin–orbit coupling mixes them, which can brighten a weak or forbidden transition, though not one that parity forbids, and can shrink the spread between polarisations.", "The onsets share the error of HSE06's gap. In our tests on 150 semiconductors to which it gave 1 to 4 eV, HSE06 missed the measured gap by 0.3 eV on average, and was up to about 1 eV too narrow in ionic ones.", "Coordinates of k are in the reciprocal axes of the conventional cell.", "The remaining notes are on the crystal's structure and ground state.", "Without spin–orbit coupling, a narrow gap in r²SCAN+rVV10 of a compound of Sb, Te, Hg or Tl can be too wide as well as too narrow."], "caution": "Some of these results are doubtful; see the notes after them.", "values": {"refractive_index_at_long_wavelengths": 3.17, "electronic_permittivity": 10.1, "refractive_index_at_589_nm": 4.08, "refractive_index_at_589_nm_by_polarisation": {"along a": 4.22, "along b": 3.96, "along c": 4.06}, "birefringence_at_long_wavelengths": 0.051, "birefringence_at_589_nm": 0.255, "abbe_number": null, "onset_of_direct_absorption_at_1_per_μm_eV": 1.86, "onset_above_band_gap_eV": 0.57, "onset_of_direct_absorption_at_10_per_μm_eV": 2.23, "direct_absorption_at_589_nm_per_μm": 3.2, "efficiency_of_an_ideal_solar_cell_0.5_μm_thick_by_direct_absorption_percent": 17.1}, "structure": {"cell": {"a": 4.305, "b": 14.837, "c": 11.296}, "sites": [["Mg", "4c", 0, 0.4584, 0.25], ["Sc", "4a", 0, 0, 0], ["In", "4c", 0, 0.7505, 0.25], ["Te", "4c", 0, 0.0749, 0.25], ["Te", "8f", 0, 0.3652, 0.043]], "relaxed_in": "r²SCAN+rVV10", "starting_structure": "a calculated one from the Open Quantum Materials Database"}, "ground_state": {"method": "r²SCAN+rVV10", "program": "dft", "energy_above_hull_meV_per_atom": 79, "magnetic_order": "none"}, "notes_on_the_results": {"notes": ["Every transition is moved up by 0.44 eV, which makes the least direct gap 1.63 eV, as in HSE06. The band gap in HSE06 is 1.29 eV, and without phonons nothing is absorbed between the two.", "The transition across r²SCAN+rVV10's least direct gap, at a point near k = (0, 0.56, 0.11), is weak: its Kane energy 2|p|²/m is 0.04 eV, as a mean over polarisations (0.00 along a, 0.13 along b and 0.00 along c). The first transition at that point whose mean Kane energy is 1 eV or more lies 0.59 eV higher.", "Some polarisation reaches 1 per μm at 1.77 eV, and at 1.89 eV all of them do, a spread of 0.12 eV. By axis, it is first reached at 1.89 eV along a, 1.77 eV along b and 1.87 eV along c.", "Up to 9 eV, the mean ε₂, smoothed by 0.1 eV, has peaks of 16 at 3.1 eV, 15 at 3.8 eV and 6.0 at 6.9 eV.", "Light of 589 nm lies above the direct gap, so the index there is the real part of a complex one, which we haven't tested and which can change fast with the wavelength. The mean index rises by 0.4757 from 656 to 486 nm, for an Abbe number of 6.5, which doesn't count, since the crystal absorbs at or near those wavelengths.", "Sunlight (AM1.5G) offers 36.0 mA/cm² above the band gap of 1.29 eV, of which a film 500 nm thick on a mirror, with no reflection at its front, absorbs 18.9 by direct transitions. With only the radiative loss of a perfect absorber with that gap, a film's efficiency would be 17.1%. With so indirect a gap a real film also absorbs with a phonon's help, as silicon does, and could be far more efficient.", "Spin–orbit coupling, which is left out, narrows the least direct gap by 0.10 eV, and may move the onsets by as much."]}, "run_times": {"this_property": ["HSE06 single point with band energies (12 atoms, 60 k-points, bands at 7 k-points): 57 s on 16 vCPUs (AMD EPYC).", "r²SCAN+rVV10 single point with independent-particle optics (12 atoms, 81 k-points, 156 bands, k·p interpolation between the k-points): 2.0 min on 4 vCPUs (AMD EPYC).", "r²SCAN+rVV10 single point with independent-particle optics (12 atoms, 81 k-points, 1 k-point for the optics, 30 empty bands): 44 s on 4 vCPUs (AMD EPYC).", "Together these used 26 vCPU-minutes."]}}